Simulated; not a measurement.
{"formula": "Fr3Y(AsO4)2", "space_group": "P-3m1", "property": "electric field gradients and quadrupole couplings", "method": {"name": "r²SCAN", "program": "dft", "known_error": "In our tests on 74 crystals, 83 quadrupole couplings of various elements lay typically 10% from the measured ones, and within 25% four times in five, though small ones can be far off."}, "notes": ["The gradients are for atoms at rest. Vzz is the tensor's principal value of largest size. A coupling is the size of eQVzz/h, for the isotope's tabulated quadrupole moment Q (Stone, IAEA, INDC(NDS)-0833, 2021). A site's number counts its element's sites in the structure's order.", "We haven't compared a gradient at Fr1 and Fr2 with measurement, so the known error doesn't cover it.", "The values leave out spin–orbit coupling.", "The remaining notes are on the crystal's structure and ground state.", "Nearly all the compounds of Fr from which the hull is built are copies of like elements' compounds, so a missing competing phase is likelier than usual.", "The gap in r²SCAN is typically 20 to 30% too narrow, by our tests."], "structure": {"cell": {"a": 6.013, "c": 8.822}, "sites": [["Fr", "1a", 0, 0, 0], ["Fr", "2d", "1/3", "2/3", 0.2354], ["Y", "1b", 0, 0, 0.5], ["As", "2d", "1/3", "2/3", 0.7072], ["O", "2d", "1/3", "2/3", 0.8967], ["O", "6i", 0.179, 0.821, 0.6442]], "relaxed_in": "r²SCAN", "starting_structure": "a guess, made by putting other elements into another crystal's structure, with its cell estimated from like compounds, by learned potentials and a fit to DFT's volumes"}, "values": {"sites": {"Fr1": {"Vzz_1e21_V_per_m2": 0.87, "asymmetry": 0.0}, "Fr2": {"Vzz_1e21_V_per_m2": -1.07, "asymmetry": 0.0}, "Y": {"Vzz_1e21_V_per_m2": 4.6, "asymmetry": 0.0}, "As": {"Vzz_1e21_V_per_m2": -4.75, "asymmetry": 0.0, "Vzz_axis": "along c (towards a neighbouring O)", "isotope": "75As", "quadrupole_coupling_size_MHz": 35.7, "highest_NQR_line_MHz": 17.8}, "O1": {"Vzz_1e21_V_per_m2": 12.6, "asymmetry": 0.0, "isotope": "17O", "quadrupole_coupling_size_MHz": 7.81, "highest_NQR_line_MHz": 2.34}, "O2": {"Vzz_1e21_V_per_m2": 12.5, "asymmetry": 0.02, "isotope": "17O", "quadrupole_coupling_size_MHz": 7.74, "highest_NQR_line_MHz": 2.32}}}, "ground_state": {"method": "r²SCAN", "program": "dft", "energy_above_hull_meV_per_atom": 0, "magnetic_order": "none"}, "notes_on_the_results": {"notes": ["By Löwdin's projections, As's p orbital along the axis of Vzz holds 0.68 electrons, and the two across it 0.70 each on average. These counts move charge from anions to cations, so they compare only between sites with like neighbours, and to about 0.03 electron. In our tests an imbalance of under 0.2 electron followed the gradient poorly."]}, "run_times": {"this_property": ["r²SCAN single point with electric field gradients (14 atoms, 144 k-points): 46 s on 4 vCPUs (Intel Xeon).", "r²SCAN single point (14 atoms, 144 k-points): 31 s on 4 vCPUs (Intel Xeon).", "Together these used 5.1 vCPU-minutes."]}}